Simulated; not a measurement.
{"formula": "CsCuNpS3", "space_group": "Cmcm", "property": "electric field gradients and quadrupole couplings", "method": {"name": "r²SCAN+rVV10", "program": "dft", "known_error": "In our tests on 74 crystals, none a known magnet or with a U, 83 quadrupole couplings lay typically 10% from the measured ones, but small ones can be far off, and in four salts with nearly degenerate d orbitals Fe's Mössbauer splittings were mostly 1.6 to 3 times too large."}, "notes": ["The gradients are for atoms at rest. Vzz is the tensor's principal value of largest size. A coupling is the size of eQVzz/h, for the isotope's tabulated quadrupole moment Q (Stone, IAEA, INDC(NDS)-0833, 2021). A site's number counts its element's sites in the structure's order.", "Spin–orbit coupling is left out, which can move the gradients at and beside Np. In our tests it moved some heavy elements' by next to nothing, and Bi's in Bi₂Se₃ by over half.", "The gradients are those of the magnetic state, whose order, uneven filling of the orbitals or slight distortion can give a site a gradient or an asymmetry that the structure's symmetry forbids. Where it makes a site's atoms differ, the largest is given. An NQR line leaves out the hyperfine field of that order, which would split it.", "The remaining notes are on the crystal's structure and ground state.", "A partly filled 5f shell has several states in r²SCAN, and a calculation can end in one that is up to 0.1 eV per atom above the lowest, with another gap and another ranking of the magnetic orders.", "The ground state's moments on neptunium are the spins alone, without the orbital moments that spin–orbit coupling brings. The real moments on neptunium, and their order, may be quite different, or they may vanish.", "r²SCAN puts the filled 5f levels of neptunium too high and the empty ones too low, so the real gap may be much wider than r²SCAN's.", "r²SCAN+rVV10 can choose the wrong magnetic order, or give one to a crystal that really has none."], "caution": "Some of these results are doubtful; see the notes after them.", "values": {"sites": {"Cs": {"Vzz_1e21_V_per_m2": 7.02, "asymmetry": 0.74, "isotope": "133Cs", "quadrupole_coupling_size_MHz": 0.583, "highest_NQR_line_MHz": 0.117}, "Cu": {"Vzz_1e21_V_per_m2": 0.8, "asymmetry": 0.12, "Vzz_axis": "along b", "isotope": "63Cu", "quadrupole_coupling_size_MHz": 4.26, "highest_NQR_line_MHz": 2.14}, "Np": {"Vzz_1e21_V_per_m2": null}, "S1": {"Vzz_1e21_V_per_m2": 4.91, "asymmetry": 0.36, "isotope": "33S", "quadrupole_coupling_size_MHz": 8.24, "highest_NQR_line_MHz": 4.21}, "S2": {"Vzz_1e21_V_per_m2": 4.85, "asymmetry": 0.06, "isotope": "33S", "quadrupole_coupling_size_MHz": 8.14, "highest_NQR_line_MHz": 4.07}}}, "structure": {"cell": {"a": 3.984, "b": 15.132, "c": 10.293}, "sites": [["Cs", "4c", 0, 0.2602, 0.25], ["Cu", "4c", 0, 0.5354, 0.25], ["Np", "4a", 0, 0, 0], ["S", "4c", 0, 0.9489, 0.25], ["S", "8f", 0, 0.3856, 0.5598]], "relaxed_in": "r²SCAN+rVV10", "starting_structure": "a measured one from the Crystallography Open Database"}, "ground_state": {"method": "r²SCAN+rVV10", "program": "dft", "energy_above_hull_meV_per_atom": 0, "magnetic_order": "ferromagnetic", "kind_of_order_is_decided_in_this_method": false}, "notes_on_the_results": {"notes": ["In 10²¹ V/m², Vzz comes out as +13.2 (asymmetry 0.82) at Np. That isn't given as a value, since the f shell may be partly filled, and this calculation can't be relied on for which of its orbitals are filled.", "By Löwdin's projections, Cu's d orbitals hold 9.71 electrons, and dxy + dx²−y² − (dxz + dyz)/2 − dz² is −0.03, with z along the axis of Vzz. These counts move charge from anions to cations, so they compare only between sites with like neighbours, and to about 0.03 electron. A positive imbalance makes Vzz more positive, but uneven p orbitals, which aren't counted, often outweigh it.", "Where the asymmetry is near 1, Vzz's sign and axis say little.", "The remaining notes are on the crystal's structure and ground state.", "The magnetic order is undecided, since the states that were compared may fill their orbitals differently."]}, "run_times": {"this_property": ["r²SCAN+rVV10 single point with electric field gradients (12 atoms, 120 k-points, spin-polarised): 2.3 min on 16 vCPUs (AMD EPYC).", "r²SCAN+rVV10 single point (12 atoms, 120 k-points, spin-polarised): 2.2 min on 16 vCPUs (AMD EPYC).", "Together these used 73 vCPU-minutes."]}}